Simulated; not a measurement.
{"formula": "CdZn3Se4", "space_group": "P-43m", "property": "pair of antisites", "of": {"defect": "Cd and Zn on each other's sites", "charge": 0}, "method": {"name": "r²SCAN supercell, relaxed in a fixed cell", "program": "dft", "known_error": "It wasn't checked against measurement; in seven tests a larger cell changed it by up to 0.34 eV, and may change it by more where the two atoms aren't neighbours or leave their sites."}, "notes": ["Two nearby atoms of unlike elements, from among Cd and Zn, were exchanged in a supercell of 64 atoms that repeats every 11.6 Å, and all atoms were relaxed in the fixed cell.", "Only the neutral defect was calculated, though in a crystal with a gap a charged one may cost less.", "The remaining notes are on the crystal's structure and ground state.", "The gap in r²SCAN is typically 20 to 30% too narrow, by our tests."], "caution": "The crystal's structure or ground state is in some doubt; see the notes after the results.", "values": {"energy_to_exchange_two_nearby_atoms_eV": -0.07}, "structure": {"cell": {"a": 5.783}, "sites": [["Cd", "1a", 0, 0, 0], ["Zn", "3c", 0, 0.5, 0.5], ["Se", "4e", 0.2615, 0.2615, 0.2615]], "relaxed_in": "r²SCAN", "starting_structure": "a calculated one from the Materials Project"}, "ground_state": {"method": "r²SCAN", "program": "dft", "energy_above_hull_meV_per_atom": 14, "magnetic_order": "none"}, "notes_on_the_results": {"notes": ["The pair is Cd–Zn (4.09 Å), whose exchange takes −0.07 eV. Since that is below zero, the crystal is lower with some atoms exchanged than in this order.", "The mean distance to the atoms that were nearest to each site goes from 2.62 to 2.46 Å with Zn on Cd's site (4 Se) and from 2.47 to 2.63 Å with Cd on Zn's site (4 Se).", "The crystal's gap in r²SCAN is 1.57 eV, and the swap leaves no level deep in it, and no free electrons or holes.", "A learned potential (PET-OMat) gave DFT its first guess, and found no other low minimum by pushing the atoms around this pair, leaving aside any in which it goes back.", "The remaining notes are on the crystal's structure and ground state.", "Learned potentials relaxed some other structures of this formula and put them higher, and DFT didn't calculate them, so one may still be lower."]}, "run_times": {"this_property": ["The learned potential PET-OMat, relaxations of a supercell with an antisite pair (64 atoms, 1 defect position): 31 s on 16 vCPUs (AMD EPYC).", "r²SCAN relaxation in a fixed cell (64 atoms, 4 k-points, 3 steps): 4 s on one H100 GPU.", "r²SCAN relaxation in a fixed cell (64 atoms, 4 k-points, 4 steps): 21 s on 16 vCPUs (AMD EPYC).", "r²SCAN single point, 4 runs: from 7 s (8 atoms, 6×6×6 k-mesh) to 2.8 min (64 atoms, 4 k-points, spin-polarised) on 4 vCPUs (Intel Xeon), summing to 4.6 min.", "r²SCAN single point (64 atoms, 3×3×3 k-mesh): 5 s on one H100 GPU.", "Together these used 32 vCPU-minutes and 9 s of an H100.", "Its runs, timed or not, include those on the perfect crystal."]}}